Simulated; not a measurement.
{"formula": "GeS2", "space_group": "P2_1/c", "property": "relaxed structure and ground state", "method": {"name": "vdW-DF3-opt2", "program": "VASP 6.6.1", "in_general": "The crystal is relaxed with density functional theory in VASP, a plane-wave PAW code, using vdW-DF3-opt2, a nonlocal van der Waals functional, with spin. DFT starts from a learned potential's guess (PET-MAD or PET-OMat) where that lies near the starting structure, and from the starting structure too where the guess goes far. A few collinear magnetic orders are tried wherever a moment survives, and the relaxation keeps the starting symmetry unless such an order lowers it. All this is at 0 K, for perfectly ordered crystals, without zero-point energy, spin–orbit coupling or a Hubbard U. VASP gives the energies, forces and stresses, and our own optimiser moves the atoms and the cell, with the stress corrected for the finite cutoff."}, "structure": {"cell": {"a": 6.728, "b": 16.177, "c": 11.219, "beta": 90.94}, "sites": [["Ge", "4e", 0.1547, 0.1536, 0.277], ["Ge", "4e", 0.1792, 0.6912, 0.7756], ["Ge", "4e", 0.3241, 0.1487, 0.7211], ["Ge", "4e", 0.3424, 0.5012, 0.6999], ["S", "4e", 0.0678, 0.1679, 0.5961], ["S", "4e", 0.1749, 0.6772, 0.2135], ["S", "4e", 0.1796, 0.6091, 0.6149], ["S", "4e", 0.2215, 0.0366, 0.3785], ["S", "4e", 0.2698, 0.1144, 0.0979], ["S", "4e", 0.3314, 0.244, 0.865], ["S", "4e", 0.327, 0.0227, 0.8054], ["S", "4e", 0.4238, 0.6616, 0.9059]], "relaxed_in": "vdW-DF3-opt2", "starting_structure": "a measured one from the Crystallography Open Database", "before_relaxation": {"space_group": "P2_1/c", "cell": {"a": 6.72, "b": 16.101, "c": 11.436, "beta": 90.88}, "sites": [["Ge", "4e", 0.157, 0.1531, 0.2787], ["Ge", "4e", 0.1734, 0.6927, 0.7777], ["Ge", "4e", 0.3286, 0.1514, 0.7202], ["Ge", "4e", 0.3396, 0.5026, 0.7057], ["S", "4e", 0.0728, 0.1681, 0.6], ["S", "4e", 0.1687, 0.6773, 0.2141], ["S", "4e", 0.1767, 0.6091, 0.6236], ["S", "4e", 0.221, 0.037, 0.3774], ["S", "4e", 0.2708, 0.1126, 0.1067], ["S", "4e", 0.3274, 0.2436, 0.8631], ["S", "4e", 0.3339, 0.0255, 0.7989], ["S", "4e", 0.4211, 0.6684, 0.902]]}}, "values": {"volume_Å3_per_atom": 25.44, "density_g_per_cm3": 2.98, "formation_energy_eV_per_atom": -0.327, "band_gap_eV": 2.16, "least_direct_gap_eV": 2.16, "magnetic_order": "none"}, "measured": ["Measured at an unlisted temperature: a = 6.720 Å, b = 16.101 Å, c = 11.436 Å and β = 90.88° (Dittmar and Schäfer, Acta Crystallographica B 31, 2060, 1975; COD 2106673). The relaxed volume is 1.3% smaller. In the measured cell, the relaxed fractional coordinates put every atom within 0.12 Å of its measured place."], "notes_on_the_results": {"notes": ["Relaxed GeS₂: space group P2_1/c, 48 atoms in the primitive cell, 25.44 Å³ per atom, 2.98 g/cm³", "Neighbours: Ge1, Ge2, Ge3 and Ge4 have 4 S at 2.23 to 2.26 Å [GeS₄ tetrahedron, angles 95 to 116°]. S1, S2, S3, S4, S5, S6, S7 and S8 have 2 Ge at 2.23 to 2.26 Å (81 to 101° apart). The shortest Ge–Ge distance is 2.94 Å.", "The strongest bonds, judged by their lengths, form layers, and the shortest contact between those is S–S at 3.38 Å.", "DFT ends in this structure both from the starting structure and from a learned potential's guess.", "Formation energy: −0.327 eV per atom, from Ge (space group Fd-3m) and orthorhombic S₈ (space group Fddd).", "Magnetism: no moments survive from a start with parallel spins.", "Band gap (vdW-DF3-opt2): 2.16 eV, direct, at Γ."]}, "run_times": {"this_calculation": ["The learned potential PET-MAD, first guess at the structure, which DFT may not use (48 atoms): 14 s on 4 vCPUs (Intel Xeon).", "VASP, vdW-DF3-opt2 single point, 2 runs (48 atoms, spin-polarised, light settings): 4.2 min (4 k-points) and 4.3 min (6 k-points) on 32 vCPUs (AMD EPYC).", "The learned potential PET-OMat, finite-difference Hessian to precondition DFT's relaxation, 4 runs (48 atoms): 15 to 28 s each on 4 vCPUs (AMD EPYC), summing to 85 s.", "VASP, vdW-DF3-opt2 relaxation, 4 runs (48 atoms): from 11 min (6 k-points, 3 steps) to 43 min (4 k-points, 11 steps) on 32 vCPUs, summing to 95 min.", "VASP, vdW-DF3-opt2 single point with band energies (48 atoms, 8 k-points, bands at 39 k-points): 20 min on 32 vCPUs (AMD EPYC).", "Together these used 66 vCPU-hours."]}}